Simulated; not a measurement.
{"formula": "PbCr4Se8", "space_group": "R-3m", "property": "band gap", "method": {"name": "HSE06, without phonons or spin–orbit coupling", "program": "dft", "known_error": "In our tests HSE06 left no gap in two magnets that are measured to have one of about 1 eV or more."}, "notes": ["The calculation keeps the crystal's symmetry, so it could miss a gap that needs orbitals or charges to order, or atoms to pair.", "The remaining notes are on the crystal's structure and ground state.", "Without a U, r²SCAN+rVV10 can turn an insulating sulfide or selenide with moments into a metal, as r²SCAN did GaV₄S₈ in our tests, though most such metals had no gap in HSE06 either.", "r²SCAN+rVV10 can give a metal moments that are too large, or that the real one lacks, and can choose the wrong order."], "values": {"band_gap_eV": 0.0}, "structure": {"cell": {"a": 7.132, "c": 21.357}, "sites": [["Pb", "3a", 0, 0, 0], ["Cr", "3b", 0, 0, 0.5], ["Cr", "9d", 0.5, 0, 0.5], ["Se", "6c", 0, 0, 0.2353], ["Se", "18h", 0.1652, 0.8348, 0.5673]], "relaxed_in": "r²SCAN+rVV10", "starting_structure": "a calculated one from the Alexandria database"}, "ground_state": {"method": "r²SCAN+rVV10", "program": "dft", "energy_above_hull_meV_per_atom": 54, "band_gap_eV": 0.0, "band_gap_with_spin_orbit_eV": 0.0, "magnetic_order": "ferromagnetic"}, "notes_on_the_results": {"notes": ["Neither spin has a gap at the Fermi level in HSE06."]}, "run_times": {"this_property": ["HSE06 single point with band energies (13 atoms, 4×4×4 k-mesh, bands at 5 k-points, spin-polarised): 4.7 min on 16 vCPUs (Intel Xeon).", "HSE06 single point with band energies (13 atoms, 4×4×4 k-mesh, bands at 5 k-points, spin-polarised): 2.4 min on 32 vCPUs (Intel Xeon).", "PBEsol+U single point, 6 runs (13 atoms, 2×2×2 k-mesh, spin-polarised): 12 to 31 s each on 4 vCPUs (Intel Xeon), summing to 2.2 min.", "PBEsol+U search for the lowest filling of the orbitals (13 atoms, 2×2×2 k-mesh, spin-polarised, light settings): 98 s on 4 vCPUs (Intel Xeon).", "Together these used 2.8 vCPU-hours."]}}